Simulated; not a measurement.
{"formula": "CoP2", "space_group": "P2_1/c", "property": "an insulator's quasiparticle gap, with spin–orbit coupling", "method": {"name": "G₀W₀ with spin–orbit coupling, starting from the crystal as relaxed in r²SCAN", "program": "dft", "run_in": "G₀W₀ from r²SCAN", "as_run": ["G₀W₀ from r²SCAN, by the DFT code, on the structure that r²SCAN relaxed in the DFT code, with the screening's full dependence on frequency and without phonons."], "in_general": "One step of many-body perturbation theory corrects the band edges, usually r²SCAN's. With elements beyond Ni, each then moves as spin–orbit coupling moves it in r²SCAN. Excitons and phonons are left out. On 23 heavy-atom crystals it missed measured gaps by 0.2 eV on average and 0.9 at worst, mostly too wide. Beyond those, CsF's was 0.8 too narrow. Those tests extrapolated the basis, where this calculation takes the DFT code's correction for it, and their errors needn't hold where compact d or f levels form a band edge. The DFT code calculates the quasiparticle levels, and r²SCAN's with and without the coupling. Our own scripts extrapolate the first in k-points, apply the DFT code's correction for the incomplete basis, interpolate them onto the crystal's denser bands, and add the coupling's effect.", "caveats": ["No parameter was fitted to measurement, but r²SCAN is G₀W₀'s usual start here because it came nearest to measured gaps in tests, which may have included this crystal."]}, "notes": ["G₀W₀ from r²SCAN, by the DFT code, on the structure that r²SCAN relaxed in the DFT code, with the screening's full dependence on frequency and without phonons."], "caution": "Some of these results are doubtful; see the notes after them.", "structure": {"cell": {"a": 5.519, "b": 5.523, "c": 5.586, "beta": 114.34}, "sites": [["Co", "4e", 0.2279, 0.0019, 0.2123], ["P", "4e", 0.1607, 0.1279, 0.8187], ["P", "4e", 0.3424, 0.6262, 0.1327]], "relaxed_in": "r²SCAN", "starting_structure": "a measured one from the Crystallography Open Database"}, "values": {"band_gap_by_G₀W₀_in_eV": 0.8, "least_direct_gap_by_G₀W₀_in_eV": 0.8, "excess_of_the_least_direct_gap_over_the_band_gap_by_G₀W₀_in_eV": 0}, "notes_on_the_results": {"notes": ["Band gap by G₀W₀: 0.80 eV, direct, at the zone-boundary point k = (0.5, 0, 0). Other k-points, in another valley or along a flat band, lie so near an edge in energy that whether the gap is direct is too close to tell. Taken at face value, the conduction band is 0.02 eV higher at a point near k = (0.04, 0, 0.22) than at the zone-boundary point k = (0.5, 0, 0). In r²SCAN the conduction-band bottom is at a point near k = (0.04, 0, 0.22), where G₀W₀'s band is too near its own bottom to tell which is lower. Here k is in the reciprocal axes of the conventional cell. No atom is heavy enough for spin–orbit coupling to matter, so it wasn't calculated.", "In r²SCAN, G₀W₀'s two edge states lie 0.58 eV apart. The quasiparticles' weights Z are 0.74 at the top and 0.70 at the bottom.", "Convergence: 90 k-points, with the screening and the empty bands cut off at 100 eV, give an unconverged 1.18 eV between the final edge states. Extrapolating the mesh, from 48 and 90 points, changes that by 0.00 eV. The DFT code's own correction for the incomplete basis, taken from two further runs on that finer mesh, one without it and one with it and with the program's own choice of bands and screening cutoff, changes those states' separation by −0.38 eV. An edge lies between the mesh's points, where the correction is interpolated. The numerical error is about ±0.27 eV, mostly from the basis. That error's share from the basis isn't measured for this crystal, but is taken as 40% of the correction, and at least 0.25 eV.", "The compact d levels of Co converge very slowly with the basis in GW, so where they form a band edge, the gap rests on the DFT code's correction for that basis, and may be off by a few tenths of an eV. But its accuracy isn't established for Co, where the error may be larger. If the gap lies between d levels of Co, it is among the least sure in GW, and two starts can differ by over 0.5 eV."], "on_the_method": {"caveats": ["The compact d levels of Co converge very slowly with the basis in GW, so where they form a band edge, the gap rests on the DFT code's correction for that basis, and may be off by a few tenths of an eV. But its accuracy isn't established for Co, where the error may be larger.", "An edge lies between the mesh's points, where the correction is interpolated. The numerical error is about ±0.27 eV, mostly from the basis. That error's share from the basis isn't measured for this crystal, but is taken as 40% of the correction, and at least 0.25 eV."], "uncertainty_of_the_calculation": {"band gap": "0.27 eV"}}}, "run_times": {"this_calculation": ["G₀W₀@r²SCAN quasiparticle energies with their ground state, 2 runs (12 atoms, 406 bands, 100 eV screening cutoff): 20 s (48 k-points) and 40 s (90 k-points) on 16 vCPUs (Intel Xeon).", "G₀W₀@r²SCAN quasiparticle energies without the basis correction, with their ground state (12 atoms, 90 k-points, 406 bands, 100 eV screening cutoff): 1.9 min on 16 vCPUs (Intel Xeon).", "G₀W₀@r²SCAN quasiparticle energies with the basis correction, with their ground state (12 atoms, 90 k-points, 274 bands, 100 eV screening cutoff): 2.1 min on 16 vCPUs (Intel Xeon).", "r²SCAN single point with band energies (12 atoms, 150 k-points, bands at 42 k-points): 10 s on 4 vCPUs (AMD EPYC).", "Together these used 81 vCPU-minutes."]}}